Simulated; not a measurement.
{"formula": "C19H13Br2N3O2", "space_group": "C2/c", "property": "spin–orbit splittings at the band edges", "method": {"name": "r²SCAN with spin–orbit coupling", "program": "dft", "known_error": "In our tests on 11 semiconductors with no atom heavier than tellurium, r²SCAN's split-off energies were typically 5% under the measured ones (in Carrier and Wei, arXiv:cond-mat/0403409), while its gaps are usually too narrow, and its spin splittings have had only one test against measurement (Sakano et al., arXiv:1205.3005)."}, "notes": ["The bands, and so the gap, were made self-consistent with spin–orbit coupling, with no atom moved.", "The crystal has an inversion, which with time reversal keeps every level twofold, so no band's spins are split.", "Coordinates of k are in the reciprocal axes of the conventional cell.", "The remaining notes are on the crystal's structure and ground state.", "In a crystal of molecules, the gap in r²SCAN+rVV10 was typically 35 to 45% narrower than by G₀W₀ in our tests."], "structure": {"cell": {"a": 9.447, "b": 22.469, "c": 8.64, "beta": 107.87}, "sites": [["C", "4e", 0, 0.1611, 0.25], ["C", "8f", 0.0489, 0.3972, 0.536], ["C", "8f", 0.0661, 0.3398, 0.486], ["C", "8f", 0.0792, 0.0681, 0.1731], ["C", "8f", 0.0817, 0.13, 0.1681], ["C", "8f", 0.1316, 0.4431, 0.4992], ["C", "8f", 0.1677, 0.0331, 0.088], ["C", "8f", 0.1655, 0.327, 0.4011], ["C", "8f", 0.229, 0.4314, 0.4094], ["C", "8f", 0.2458, 0.373, 0.3617], ["H", "4e", 0, 0.2093, 0.25], ["H", "8f", 0.0318, 0.4066, 0.9015], ["H", "8f", 0.1203, 0.488, 0.5383], ["H", "8f", 0.1477, 0.1522, 0.1026], ["H", "8f", 0.1483, 0.0349, 0.7309], ["H", "8f", 0.1791, 0.282, 0.3628], ["H", "8f", 0.1792, 0.1361, 0.7086], ["O", "8f", 0.2135, 0.0561, 0.9831], ["N", "4e", 0, 0.0377, 0.25], ["N", "8f", 0.1902, 0.0242, 0.6391], ["Br", "8f", 0.0572, 0.2783, 0.9746]], "relaxed_in": "r²SCAN+rVV10", "starting_structure": "a measured one from the Crystallography Open Database"}, "values": {"r²SCAN_gap_without_the_coupling_eV": 2.78, "r²SCAN_gap_with_the_coupling_eV": 2.77, "valence_top_at": "near k = (0.5, 0.17, 0)", "conduction_bottom_at": "near k = (0.5, 0.17, 0)", "valence_spin_splitting_meV": 0, "valence_spin_splitting_coefficient_α_eV_Å": 0, "conduction_spin_splitting_meV": 0, "conduction_spin_splitting_coefficient_α_eV_Å": 0}, "ground_state": {"method": "r²SCAN+rVV10", "program": "dft", "energy_above_hull_meV_per_atom": 280, "magnetic_order": "none"}, "notes_on_the_results": {"notes": ["Without the coupling, neither edge is a threefold level that lies clear of the other bands, so no split-off energy is given."]}, "run_times": {"this_property": ["r²SCAN single point, 2 runs (78 atoms): 16 s (12 k-points) and 35 s (48 k-points) on 16 vCPUs (Intel Xeon).", "r²SCAN single point with band energies, 3 runs (78 atoms, 12 k-points): from 22 s (bands at 17 k-points) to 44 s (bands at 64 k-points) on 16 vCPUs (Intel Xeon), summing to 1.7 min.", "r²SCAN+SOC single point with band energies (78 atoms, 12 k-points, with a search for the band edges over many further k-points): 40 s on 16 vCPUs (Intel Xeon).", "Together these used 51 vCPU-minutes."]}}